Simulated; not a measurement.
{"formula": "MgCo4P2", "space_group": "P4_2/mnm", "property": "electric field gradients and quadrupole couplings", "method": {"name": "r²SCAN", "program": "dft", "known_error": "In our tests on 74 crystals, none a known magnet or with a U, 83 quadrupole couplings lay typically 10% from the measured ones, but small ones can be far off, and in four salts with nearly degenerate d orbitals Fe's Mössbauer splittings were mostly 1.6 to 3 times too large."}, "notes": ["The gradients are for atoms at rest. Vzz is the tensor's principal value of largest size. A coupling is the size of eQVzz/h, for the isotope's tabulated quadrupole moment Q (Stone, IAEA, INDC(NDS)-0833, 2021).", "The gradients are those of the magnetic state, whose order, uneven filling of the orbitals or slight distortion can give a site a gradient or an asymmetry that the structure's symmetry forbids. Where it makes a site's atoms differ, the largest is given. An NQR line leaves out the hyperfine field of that order, which would split it.", "The remaining notes are on the crystal's structure and ground state.", "r²SCAN puts the magnetic metals Cr, Fe and Co too low in energy beside many of their compounds, so one that has been made can seem unstable, most of all where that element is among its competing phases.", "r²SCAN can give a metal moments that are too large, or that the real one lacks, and can choose the wrong order."], "caution": "Some of these results are doubtful; see the notes after them.", "structure": {"cell": {"a": 6.858, "c": 3.492}, "sites": [["Mg", "2a", 0, 0, 0], ["Co", "8i", 0.1664, 0.5735, 0], ["P", "4f", 0.2682, 0.2682, 0]], "relaxed_in": "r²SCAN", "starting_structure": "a calculated one from the Alexandria database"}, "values": {"sites": {"Mg": {"Vzz_1e21_V_per_m2": -1.32, "asymmetry": 0.85, "isotope": "25Mg", "quadrupole_coupling_size_MHz": 6.35, "highest_NQR_line_MHz": 1.72}, "Co": {"Vzz_1e21_V_per_m2": 3.03, "asymmetry": 0.66, "Vzz_axis": "at right angles to c", "isotope": "59Co", "quadrupole_coupling_size_MHz": 30.8, "highest_NQR_line_MHz": 6.29}, "P": {"Vzz_1e21_V_per_m2": 3.46, "asymmetry": 0.22}}}, "ground_state": {"method": "r²SCAN", "program": "dft", "energy_above_hull_meV_per_atom": 94, "magnetic_order": "antiferromagnetic"}, "notes_on_the_results": {"notes": ["By Löwdin's projections, Co's d orbitals hold 8.00 electrons, and dxy + dx²−y² − (dxz + dyz)/2 − dz² is +0.01, with z along the axis of Vzz. These counts move charge from anions to cations, so they compare only between sites with like neighbours, and to about 0.03 electron. A positive imbalance makes Vzz more positive, but uneven p orbitals, which aren't counted, often outweigh it.", "At Mg and P, a coarser mesh of k-points may change the gradient by up to a quarter, or by 0.04 × 10²¹ V/m² where it is small.", "Where the asymmetry is near 1, Vzz's sign and axis say little."]}, "run_times": {"this_property": ["r²SCAN single point with electric field gradients, 2 runs (14 atoms, spin-polarised): 30 s (500 k-points) and 54 s (1,152 k-points) on 16 vCPUs (AMD EPYC).", "r²SCAN single point (14 atoms, 500 k-points, spin-polarised): 30 s on 16 vCPUs (AMD EPYC).", "Together these used 30 vCPU-minutes."]}}